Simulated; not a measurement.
{"subject": "a clean grain boundary", "material": "Sn (β-tin)", "boundary": "(323) twin boundary", "method": "Plane-wave PAW DFT in our DFT code, at 0 K, without vibrations or spin–orbit coupling. The cell is a periodic bicrystal of 68 atoms, with two equivalent boundaries about 16 Å apart. r²SCAN relaxed its atoms (to 0.01 eV/Å, from a shaken start in place of the program's test for saddles) and its third vector, with the other two held at r²SCAN's bulk lattice. The boundary's energy is the bicrystal's excess over the perfect crystal, on the same k-points in the plane. The work of separation is the energy to part one boundary into two faces in the same repeat, so it has no plastic work and no larger reconstruction. The faces are as the cut leaves them, and may keep part of the boundary. r²SCAN relaxed the faces on a coarser mesh, and their energy is on the bicrystal's. The values in PBEsol and RPBE are single points on r²SCAN's structures, scaled evenly to each method's own bulk volume. The bicrystal's mesh has 56 k-points, a Gaussian smearing of 0.15 eV is extrapolated to none, and the smooth cutoff's middle is 450 eV in r²SCAN, 450 eV in PBEsol and 450 eV in RPBE. The search for lower electronic states was on for these energies.", "search": "Potentials only proposed the structures. 18,579 trials, many with annealing, varied the grains' slide and the boundary's number of atoms, in repeats of up to 2 coincidence cells. Most ran on the learned potential NEP89, and the learned potential PET-MAD ranked the best. The first two searches, which were independent, ended on the same energy. r²SCAN relaxed 6 candidates, and this is the lowest that ended soundly, or the simplest within 0.003 J/m² plus 0.7% of it. The cut is the weakest that the potential found among 38 flat and wavy ones, with the two weakest compared in r²SCAN.", "lab_check": "This sort missed its lab check, of clean boundaries in metals. The median of three of our higher-energy boundaries stood for a polycrystal. The energies were measured hot, and ours are at 0 K. Works of separation are unchecked.", "our_tests": "These are of samples from all our crystals. Of 62 boundaries searched again, about three times as long and from other seeds, 4 fell by 3 to 5% in energy and no other by over 1%. In 30, grains 1.7 times as thick changed the energy by 1.3% on average (at most 6.5%), and the excess volume by 0.03 Å (10% of its mean). Relaxing 13 again, with no symmetry and the program's own tolerances and test for saddles, left 12 within 0.5%, while one grain of the other transformed. On six, VASP's r²SCAN was within 3% of our DFT code's in the work of separation, and in the energy within 4%, or 0.003 J/m² for a twin of 0.02.", "doubts": ["In our r²SCAN single points α-tin lies about 0.12 eV an atom below β-tin, and the simple hexagonal form only 0.006 above, so open or wide cores may be favoured.", "Some of these results are doubtful; see the notes after them."], "geometry": {"relation": "The upper grain is the lower one turned by 180° about the boundary's normal.", "disorientation_deg": 66, "lower_grain's_directions": {"x": "[10-1]"}, "r²SCAN_lattice_constants_A": [5.883, 5.883, 3.189], "in_series": ["twins by 180° about the boundary's normal"]}, "boundary_energy_J_m2": {"r²SCAN": 0.247, "PBEsol": 0.354, "RPBE": 0.204}, "work_of_separation_J_m2": {"r²SCAN": 0.76, "PBEsol": 0.91, "RPBE": 0.44}, "agreement": "The methods agree on the sign of the boundary's energy, and span 61% of r²SCAN's value. The methods agree on the sign of the work of separation, and span 62% of r²SCAN's value.", "r²SCAN_plain_faces": {"about": "r²SCAN relaxed the perfect crystal's slab, 14 Å thick or more and in its smallest repeat, at the flat cut on this plane that the potential found weakest. Where the grains' planes differ, it's the mean of their two slabs. The work to those faces is the work of that cleaving less the boundary's energy. ", "work_of_cleaving_the_perfect_crystal_J_m2": 1.01, "work_of_separation_to_those_faces_J_m2": 0.76}, "r²SCAN_form": {"about": "A bond joins atoms within 4.12 Å. An atom is disturbed if its nearest shells, of twelve or more atoms, lie, as a root mean square, over a tenth of the shortest bond from their places in either grain. A hole's radius is the distance from its middle to the nearest nucleus. Counts are for one boundary.", "excess_volume_A3_per_A2": 0.55, "repeat_in_coincidence_cells": 1, "repeat's_area_A2": 62.0, "the_boundary's_plane_is": "no mirror or glide plane", "disturbed_atoms_per_nm2": 30.7, "net_bonds_missing_per_nm2": 16.1, "bonds_cut_in_separation_per_nm2": 21.0, "shortest_distances_A": {"bicrystal": {"Sn–Sn": 2.91}, "bulk": {"Sn–Sn": 3.05}}, "roomiest_hole's_radius_A": {"bicrystal": 2.85, "bulk": 2.27}}, "r²SCAN_sites": {"about": "The 12 most disturbed of the boundary's unlike sites, and then the bulk's.", "columns": ["element", "height_over_the_boundary_A", "in_each_repeat", "bonds", "shortest_bond_A", "mean_bond_A", "voronoi_volume_A3", "bader_charge_e"], "rows": [["Sn", -0.47, 1, 8, 2.98, 3.3, 29.2, -0.04], ["Sn", 0.25, 1, 10, 2.93, 3.45, 29.3, 0.01], ["Sn", 0.28, 1, 7, 2.97, 3.2, 30.2, 0.0], ["Sn", -1.03, 1, 7, 2.97, 3.26, 31.7, 0.01], ["Sn", 1.18, 1, 9, 3.02, 3.31, 29.1, -0.04], ["Sn", 1.59, 1, 10, 3.01, 3.48, 31.0, 0.04], ["Sn", -0.95, 1, 8, 2.99, 3.35, 30.2, -0.03], ["Sn", -2.45, 1, 7, 2.91, 3.19, 28.7, -0.02], ["Sn", 1.95, 1, 8, 3.01, 3.29, 28.3, -0.05], ["Sn", -3.45, 1, 11, 2.94, 3.47, 28.5, 0.01], ["Sn", -2.08, 1, 9, 3.0, 3.37, 29.1, 0.03], ["Sn", -2.62, 1, 9, 2.91, 3.39, 29.3, 0.01], ["Sn", "bulk", null, 10, 3.05, 3.37, 27.6, 0.0]]}, "r²SCAN_other_forms": [{"repeat_in_coincidence_cells": 2, "boundary_energy_J_m2": 0.255, "excess_volume_A3_per_A2": 0.38}, {"repeat_in_coincidence_cells": 2, "boundary_energy_J_m2": 0.259, "excess_volume_A3_per_A2": 0.41}], "r²SCAN_structure": {"about": "The relaxed bicrystal, in Cartesian Å. One boundary lies at z = 15.69, and the other at about 0.", "cell": [[6.692, 0.0, 0.0], [-1.827, 9.26, 0.0], [0.0, 0.0, 31.384]], "atoms": ["Sn 2.50 6.94 0.25", "Sn 3.18 1.18 0.28", "Sn 1.81 4.00 1.18", "Sn 4.81 3.94 1.59", "Sn 5.00 6.92 1.95", "Sn 1.16 6.63 2.94", "Sn 3.58 0.34 3.13", "Sn 0.24 3.10 3.63", "Sn 6.48 0.11 3.67", "Sn 3.14 2.91 4.58", "Sn 3.59 5.90 4.59", "Sn -0.22 5.55 5.47", "Sn 0.14 8.63 5.71", "Sn 3.15 8.43 6.23", "Sn 5.32 2.20 6.59", "Sn 1.60 2.05 7.09", "Sn 2.00 5.06 7.48", "Sn 4.95 4.84 8.07", "Sn -1.42 7.85 8.33", "Sn 1.55 7.62 9.09", "Sn 3.78 1.34 9.11", "Sn 0.10 1.17 9.93", "Sn 0.46 4.16 10.02", "Sn 3.48 3.85 10.81", "Sn 3.78 6.87 11.07", "Sn 0.02 6.71 11.61", "Sn 2.03 0.46 12.11", "Sn 4.97 0.32 12.24", "Sn 5.50 3.35 13.07", "Sn 1.71 3.27 13.24", "Sn 2.24 6.21 13.61", "Sn -0.91 8.71 14.67", "Sn 5.13 5.80 14.74", "Sn 5.21 1.15 15.22", "Sn 2.37 2.32 15.94", "Sn 1.69 8.08 15.98", "Sn 3.06 5.26 16.87", "Sn 0.05 5.32 17.28", "Sn -0.13 2.34 17.64", "Sn 3.71 2.62 18.63", "Sn 1.29 8.92 18.82", "Sn 4.62 6.16 19.32", "Sn -1.61 9.15 19.36", "Sn 1.72 6.35 20.27", "Sn 1.28 3.36 20.29", "Sn 5.09 3.71 21.16", "Sn 4.73 0.63 21.40", "Sn 1.72 0.83 21.92", "Sn -0.46 7.06 22.28", "Sn 3.27 7.21 22.78", "Sn 2.86 4.20 23.18", "Sn -0.08 4.41 23.76", "Sn 6.28 1.41 24.03", "Sn 3.32 1.64 24.78", "Sn 1.08 7.92 24.80", "Sn 4.76 8.09 25.62", "Sn 4.40 5.10 25.71", "Sn 1.39 5.41 26.50", "Sn 1.09 2.39 26.76", "Sn 4.85 2.55 27.30", "Sn 2.83 8.80 27.80", "Sn -0.11 8.94 27.93", "Sn -0.63 5.91 28.76", "Sn 3.15 5.99 28.94", "Sn 2.63 3.05 29.31", "Sn 5.77 0.55 30.36", "Sn -0.26 3.46 30.43", "Sn -0.34 8.11 30.91"]}, "notes_on_the_results": {"doubts": ["Few or none of the search's random starts led straight to this form, so a lower one may well exist.", "The grains are distorted even in their middles (an atom's neighbours lie up to 0.16 Å from their places), so the two boundaries interact. ", "Its other forms may differ from it only in their grains' thickness.", "56% of the cell's atoms fit neither grain, so this is a wide layer, perhaps of another phase, whose energy needn't be a sharp boundary's and may depend on the cell.", "So small an energy is sensitive to the k-points. "]}, "run_times": ["search for the boundary's low forms, on the learned potential NEP89 (in LAMMPS) and the learned potential PET-MAD, 6 runs: 750 to 1,022 s each on 16 vCPUs (AMD EPYC, Intel Xeon).", "r²SCAN relaxation of the bulk, in our DFT code (2 atoms): 117 s on 16 vCPUs (AMD EPYC).", "r²SCAN relaxation of one form of the boundary, with single points of it and of the perfect crystal, in our DFT code, 4 runs (66 to 70 atoms): 437 to 796 s each on 16 vCPUs (AMD EPYC 9755, Intel Xeon).", "r²SCAN relaxation of one form of the boundary, with single points of it and of the perfect crystal, in our DFT code, 2 runs (130 atoms): 423 to 653 s each on 32 vCPUs (AMD EPYC, Intel Xeon).", "r²SCAN single points of the bicrystal and the perfect crystal, in our DFT code (68 atoms): 293 s on 16 vCPUs (AMD EPYC).", "search for the weakest cut, on the learned potential PET-MAD (68 atoms): 71 s on 16 vCPUs (AMD EPYC).", "r²SCAN relaxation and single point of the cleaved cell, in our DFT code, 3 runs (32 to 68 atoms): 111 to 752 s each on 16 vCPUs (AMD EPYC, Intel Xeon).", "PBEsol relaxation of the bulk, in our DFT code (2 atoms): 77 s on 16 vCPUs (AMD EPYC).", "PBEsol single points of the bicrystal and the perfect crystal, in our DFT code (68 atoms): 198 s on 16 vCPUs (AMD EPYC).", "PBEsol single point of the cleaved cell, in our DFT code (68 atoms): 203 s on 16 vCPUs (AMD EPYC).", "RPBE relaxation of the bulk, in our DFT code (2 atoms): 103 s on 16 vCPUs (AMD EPYC).", "RPBE single points of the bicrystal and the perfect crystal, in our DFT code (68 atoms): 341 s on 16 vCPUs (Intel Xeon).", "RPBE single point of the cleaved cell, in our DFT code (68 atoms): 809 s on 16 vCPUs (Intel Xeon).", "r²SCAN single points of the bicrystal and the perfect crystal, in our DFT code, 2 runs (130 atoms): 27 to 28 s each on one H100.", "search for the perfect crystal's weakest flat cut, on the learned potential PET-MAD (32 atoms): 24 s on 8 vCPUs (AMD EPYC)."]}